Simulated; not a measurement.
{"formula": "Na3UNp2N6", "space_group": "C2/m", "property": "effective masses", "method": {"name": "r²SCAN without spin–orbit coupling or phonons, as the bare bands' conductivity masses, averaged over each edge's carriers at 300 K", "program": "The DFT code and BoltzTraP2 26.3.1", "known_error": "Our tests don't cover masses that fail their checks, or that are from a gap under 0.1 eV."}, "notes": ["Carrier masses, by BoltzTraP2 on the DFT code's bands in r²SCAN without spin–orbit coupling, whose gap is 0.08 eV. They are averaged over the carriers in all of a band edge's valleys at 300 K, with one relaxation time. Below, k is in the reciprocal axes of the conventional cell. The figures in these notes are only a guide, and aren't given as values.", "Values are capped at 50 mₑ. A heavier mass is only rough, and the interpolation's noise can make it far too light.", "In reality an actinide's 5f bands are much changed by spin–orbit coupling and by correlation, which are left out, so the figures for any edge that is made of them are only a rough guide.", "The remaining notes are on the crystal's structure and ground state.", "A partly filled 5f shell has several states in r²SCAN, and a calculation can end in one that is up to 0.1 eV per atom above the lowest, with another gap and another ranking of the magnetic orders. In our tests, r²SCAN's volumes for metals with moments on uranium, plutonium or americium ran from 6% too small to 15% too large. In our tests against measurement, r²SCAN bound U₂N₃ too strongly, by 0.12 to 0.15 eV per atom, though it had UN's formation energy right.", "The ground state's moments on neptunium are the spins alone, without the orbital moments that spin–orbit coupling brings. The real moments on neptunium, and their order, may be quite different, and in many such metals they vanish.", "r²SCAN puts the filled 5f levels of neptunium too high and the empty ones too low, so the real gap may be much wider than r²SCAN's.", "r²SCAN can choose the wrong magnetic order, or give one to a crystal that really has none."], "caution": "Some of these results are doubtful; see the notes after them.", "values": {"electron_mass_mₑ": null, "hole_mass_mₑ": null}, "structure": {"cell": {"a": 6.124, "b": 10.427, "c": 5.998, "beta": 110.93}, "sites": [["Na", "2a", 0, 0, 0], ["Na", "4g", 0, 0.3347, 0], ["U", "2d", 0, 0.5, 0.5], ["Np", "4h", 0, 0.167, 0.5], ["N", "4i", 0.2351, 0, 0.6812], ["N", "8j", 0.2201, 0.3385, 0.6847]], "relaxed_in": "r²SCAN", "starting_structure": "a calculated one from the Alexandria database"}, "ground_state": {"method": "r²SCAN", "program": "dft", "energy_above_hull_meV_per_atom": 2, "magnetic_order": "ferromagnetic", "kind_of_order_is_decided_in_this_method": false}, "notes_on_the_results": {"notes": ["Electrons, whose edge lies at Γ: 0.82 mₑ along b, 2.41 at 4° from a and 15.7 at 4° from the normal to the ab plane, with a harmonic mean of 1.77. Their density-of-states mass, that of one band with both spins which would hold as many carriers as all their valleys do, is 1.73 mₑ. At the edge's own wavevector, the next band of its spin lies 0.54 eV higher. Among the states within 0.1 eV of the edge, that vertical distance falls to about 0.32 eV. The other spin's edge lies about 0.54 eV higher.", "Holes, whose edge lies at the zone-boundary point k = (0, 1, 0): 1.17 mₑ along a, 3.29 along b and 52 normal to the ab plane, with a harmonic mean of 2.54. Their density-of-states mass, that of one band with both spins which would hold as many carriers as all their valleys do, is 2.56 mₑ. At the edge's own wavevector, the next band of its spin lies 0.18 eV lower. Among the states within 0.1 eV of the edge, that vertical distance falls to about 0.06 eV. The other spin's edge lies about 1.26 eV lower.", "With a gap under 0.1 eV the masses are unsure, since a slight error in the levels could close it, or change a light mass greatly.", "The remaining notes are on the crystal's structure and ground state.", "The magnetic order is undecided, since the lowest states are too close to rank with confidence."]}, "run_times": {"this_property": ["r²SCAN single point with band energies, 5 runs (12 atoms, 576 k-points, spin-polarised): from 3.1 min (bands at 320 k-points) to 9.1 min (bands at 261 k-points) on 16 vCPUs, summing to 30 min.", "BoltzTraP2, band interpolation and Boltzmann transport (12 atoms, 6 bands, 607 irreducible k-points): 11 s on 4 vCPUs (AMD EPYC).", "Together these used 8.1 vCPU-hours."]}}